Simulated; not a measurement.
{"formula": "Li4CeO4", "space_group": "Cmcm", "property": "relaxed structure and formation energy", "method": {"name": "r²SCAN", "program": "dft", "known_error": "On oxides and halides in our tests, it missed measured formation enthalpies by 0.07 eV per atom and volumes by 1% on average. Its competing phases and elements may have used any of our builds. Put on one zero, their energies agreed within 0.13 meV per atom in nine of ten, but about one magnetic run in fifty ended in another state."}, "notes": ["A learned potential took the relaxation's first steps, and DFT finished it. No distortion of lower symmetry was looked for, except any that an order of spins or orbitals brings, so the crystal may be unstable against one.", "The hull is built from a list of measured and predicted phases of these elements, in the same method. Most of those were relaxed by a learned potential and then loosely by DFT, which in a few left the potential's cell as it was.", "A label such as Li1 counts that element's sites, in the structure's order.", "The formation energy is relative to bcc Li, fcc Ce and O₂ molecules.", "Our list of phases has no other structure of this formula, so none was compared.", "The gap in r²SCAN is typically 20 to 30% too narrow, by our tests."], "structure": {"cell": {"a": 8.421, "b": 6.644, "c": 6.884}, "sites": [["Li", "8e", 0.1532, 0, 0], ["Li", "8g", 0.1439, 0.2408, 0.25], ["Ce", "4c", 0, 0.6289, 0.25], ["O", "8f", 0, 0.2345, 0.0303], ["O", "8g", 0.2388, 0.5003, 0.25]], "relaxed_in": "r²SCAN", "before_relaxation": {"source": "a calculated one from the Alexandria database", "space_group": "Cmcm", "cell": {"a": 8.56, "b": 6.875, "c": 6.916}, "sites": [["Li", "8e", 0.1538, 0, 0], ["Li", "8g", 0.144, 0.2452, 0.25], ["Ce", "4c", 0, 0.6354, 0.25], ["O", "8f", 0, 0.2273, 0.0271], ["O", "8g", 0.2331, 0.5072, 0.25]]}}, "values": {"formation_energy_eV_per_atom": -2.512, "energy_above_hull_meV_per_atom": 49, "cohesive_energy_eV_per_atom": 4.92, "band_gap_eV": 2.14, "gap_is_direct": false, "least_direct_gap_eV": 2.15, "density_g_per_cm3": 4.0, "volume_Å3_per_atom": 10.7, "magnetic_order": "none", "dimensions_of_bonding": 3, "is_polar": false, "nearest_neighbours_Å": {"Li–O": 1.88, "Ce–O": 2.13}, "neighbours": {"Li1": "4 O (2 at 1.95 and 2 at 2.03 Å) [LiO₄ tetrahedron, angles 101 to 124°]", "Li2": "4 O (1 at 1.88, 1 at 1.90 and 2 at 1.94 Å) [LiO₄ tetrahedron, angles 103 to 123°]", "Ce": "4 O (2 at 2.13 and 2 at 2.19 Å) [CeO₄, with angles of 100, 130 and 134°]", "O1": "4 Li (2 at 1.94 and 2 at 2.03 Å) and 1 Ce at 2.13 Å", "O2": "4 Li (1 at 1.88, 1 at 1.90 and 2 at 1.95 Å) and 1 Ce at 2.19 Å"}, "shortest_distances_of_other_pairs_Å": {"Li–Li": 2.35, "Li–Ce": 2.85, "Ce–Ce": 3.84}, "lowest_mixture_of_other_formulas": [{"formula": "Li2O", "space_group": "Fm-3m", "share_of_atoms": 0.667, "formation_energy_eV_per_atom": -1.982, "structure_is_from": "the Materials Project"}, {"formula": "CeO2", "space_group": "Fm-3m", "share_of_atoms": 0.333, "formation_energy_eV_per_atom": -3.718, "structure_is_from": "the Materials Project"}], "energy_above_that_mixture_meV_per_atom": 49}, "notes_on_the_results": {"notes": ["Through its 4 O, each Li shares edges with 3 Li, and corners with 6 Li (Li–O–Li 101 to 173°) and 4 Ce. Through its 4 O, Ce shares corners with 16 Li.", "The relaxed crystal is itself among the listed phases, one from Alexandria.", "No moments survive from a start with parallel spins.", "The band gap is indirect, from the zone-boundary point k = (1, 0, 0) to Γ. The least direct gap lies at the zone-boundary point k = (1, 0, 0). Here k is in the reciprocal axes of the conventional cell."]}, "run_times": {"relaxation_and_ground_state": ["The learned potential PET-MAD, first guess at the structure, which DFT may not use (18 atoms): 15 s on 4 vCPUs (AMD EPYC).", "r²SCAN single point, 2 runs (18 atoms): 11 s (192 k-points) and 18 s (60 k-points, spin-polarised) on 4 vCPUs (AMD EPYC).", "r²SCAN relaxation (18 atoms, 60 k-points, 7 steps): 12 s on 4 vCPUs (AMD EPYC).", "r²SCAN single point with band energies (18 atoms, 60 k-points, bands at 76 k-points): 9 s on 16 vCPUs (Intel Xeon).", "r²SCAN single point with band energies (18 atoms, 60 k-points, bands at 11 k-points): 10 s on 4 vCPUs (Intel Xeon).", "Together these used 6.8 vCPU-minutes."]}}